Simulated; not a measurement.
{"formula": "NiAs2", "space_group": "Pnnm", "property": "surface energy and work function", "of": {"face": "(1 0 0)", "termination": "As, with Ni at 0.97 Å beneath it as cut"}, "method": {"name": "r²SCAN on a slab", "program": "dft", "known_error": "In our r²SCAN tests, work functions were 0.2 eV too low on average and up to 0.7 (37 faces of 16 crystals), and five elements' mean surface energies within 21% of measurement; compounds' are untested."}, "notes": ["The slab has no spin, so any moment that Ni would take up at the face is left out.", "The surface stress is rough: in our test on one face of a metal, it went from 0.8 to 1.9 N/m with the mesh and the thickness.", "The cut breaks 19.5 Ni–As (2.39 Å) bonds per nm², for the two new faces together.", "The slab is bare and stoichiometric. A learned potential (PET-OMat) chose its cut and starting positions, from which r²SCAN relaxed it. A reconstruction may have been missed, and no other thickness was tried."], "values": {"surface_energy_J_per_m2": 1.08, "work_function_eV": 4.83, "tensile_surface_stress_averaged_over_directions_N_per_m": 0.2, "outer_atoms_move_out_from_slab_middle_A": {"As": -0.07}}, "structure": {"cell": {"a": 4.756, "b": 5.771, "c": 3.554}, "sites": [["Ni", "2a", 0, 0, 0], ["As", "4g", 0.2045, 0.3703, 0]], "relaxed_in": "r²SCAN", "starting_structure": "a measured one from the Crystallography Open Database", "slab": {"atoms": 36, "thickness_A": 14.3, "surface_cell": {"a": 5.77, "b": 7.11, "gamma": 90.0}}}, "ground_state": {"method": "r²SCAN", "program": "dft", "energy_above_hull_meV_per_atom": 0, "magnetic_order": "none"}, "notes_on_the_results": {"notes": ["Relaxing forms new As–As bonds of 2.49 Å, and doubles the face's cell."]}, "run_times": {"this_property": ["The learned potential PET-OMat, first guess at the structure, which DFT may not use (6 atoms): 12 s on 4 vCPUs (AMD EPYC).", "The learned potential PET-OMat, screening and relaxations of candidate slabs, 3 runs (at most 112 atoms): from 32 s (1 face) to 4.2 min (13 faces) on 16 vCPUs (AMD EPYC), summing to 5.5 min.", "r²SCAN relaxation in a fixed cell, 3 runs (cell with vacuum): from 32 s (18 atoms, 88 k-points, 5 steps) to 75 s (36 atoms, 42 k-points, 5 steps) on 16 vCPUs (AMD EPYC), summing to 2.5 min.", "r²SCAN single point, 6 runs: from 10 s (6 atoms, 2,304 k-points) to 68 s (36 atoms, 80 k-points, cell with vacuum) on 16 vCPUs (AMD EPYC), summing to 3.3 min.", "Together these used 3.0 vCPU-hours.", "These runs were for 3 cuts of its faces together."]}}